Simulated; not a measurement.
{"formula": "La5Sn3P", "space_group": "P6_3/mcm", "property": "optical response and colour of a metal", "method": {"name": "r²SCAN", "program": "dft", "known_error": "In our tests on 21 metals, its reflectance near 633 nm missed the measured one by 4 percentage points in the median, but by 19 to 28 in copper, TiN and AuAl₂, and in an earlier test by 38 in VN."}, "notes": ["The spectrum is that of independent particles, without local fields or spin–orbit coupling. The free electrons' damping isn't calculated, but taken as 0.1 eV. The transitions between bands are smeared by 0.1 eV, and their lifetimes, which would smooth peaks and dips, are left out.", "A reflectance is a flat surface's at normal incidence, and the colour is that of its mirror reflection in daylight. They and ε are means over polarisations. The film is free-standing and has that mean ε, and the sunlight is AM1.5G. The sphere is far smaller than the wavelength, and a value for a range is a mean over photon energy.", "r²SCAN misplaces the f levels of La, so the transitions from or to them are unreliable."], "caution": "Some of these results are doubtful; see the notes after them.", "structure": {"cell": {"a": 9.583, "c": 7.318}, "sites": [["La", "4d", "1/3", "2/3", 0], ["La", "6g", 0.2385, 0, 0.25], ["Sn", "6g", 0.5977, 0, 0.25], ["P", "2b", 0, 0, 0]], "relaxed_in": "r²SCAN", "starting_structure": "a guess, made by putting other elements into another crystal's structure, and relaxing or resizing it with learned potentials"}, "values": {"unscreened_plasma_energy_of_free_electrons_eV": null, "polarisation_of_plasmon_and_onset": "none, as they are those of the mean ε", "lowest_plasmon_eV": null, "interband_onset_eV": null, "reflectance_percent": {"450 nm": 42, "550 nm": 47, "633 nm": 45, "650 nm": 44}, "permittivity_at_633_nm": {"ε1": 8.9, "ε2": 16}, "interband_ε2": {"0.5 eV": 25, "0.75 eV": 28, "1 eV": 27, "1.25 eV": 16, "1.5 eV": 13, "2 eV": 16, "3 eV": 11, "5 eV": 9.1}, "colour_CIELAB": {"L*": 74, "a*": -3, "b*": 5, "C*": 5}, "sunlight_absorbed_by_an_opaque_piece_percent": 54, "daylight_through_a_10_nm_film_percent": 28, "width_of_hyperbolic_range_eV": 0.0, "absorption_of_a_small_sphere_in_water_um2_per_um3": {"400 to 700 nm": 15, "700 to 1350 nm": 5.8}, "mean_interband_ε2_from_800_to_2500_nm": 22}, "ground_state": {"method": "r²SCAN", "program": "dft", "energy_above_hull_meV_per_atom": 5, "magnetic_order": "none"}, "notes_on_the_results": {"notes": ["In this method it is a semimetal, whose few free carriers depend on how the Fermi level is smeared. Their plasma energy comes out about 0.7 eV (0.6 across c and 0.8 along c), which is too rough to count as a value, and the plasmon gets none either.", "Up to 8 eV, the mean ε₂ of the transitions between bands has local peaks of 28 at 0.8 eV, 17 at 2.2 eV and 12 at 4.4 eV. It is already over 1 at 0.3 eV, the lowest energy that is looked at, so no onset is given.", "At 633 nm, depending on the polarisation, it reflects 44% across c and 47% along c, a contrast of 3 points.", "The absorption of a small sphere of it in water has no strong, clear peak between 0.5 and 5 eV, but rises to 59 μm² per μm³ by 5 eV. The sphere's plasmon needs ε₁ near −3.5 and a small ε₂.", "From 4.32 eV to 4.51 eV, ε₁ is negative for one polarisation and positive for another, and that is the widest of several such stretches. But to count as hyperbolic it has to be larger in size than ε₂ in both, and no such range is 0.05 eV wide. Within that stretch it comes nearest at 4.40 eV, where ε is 1.8 + 13i across c and −1.6 + 11i along c.", "The remaining notes are on the crystal's structure and ground state.", "The ground state's bands, in r²SCAN, touch or overlap only slightly, and that functional can close a real gap."]}, "run_times": {"this_property": ["r²SCAN single point with independent-particle optics (18 atoms, 150 k-points, 378 bands, k·p interpolation between the k-points): 5.5 min on 4 vCPUs (AMD EPYC)."]}}